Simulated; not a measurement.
{"formula": "Ca2MgPd3Sn4", "space_group": "P-4m2", "property": "optical response and colour of a metal", "method": {"name": "r²SCAN", "program": "dft", "known_error": "In our tests on 21 metals, its reflectance near 633 nm missed the measured one by 4 percentage points in the median, but by 19 to 28 in copper, TiN and AuAl₂, and in an earlier test by 38 in VN."}, "notes": ["The spectrum is that of independent particles, without local fields or spin–orbit coupling. The free electrons' damping isn't calculated, but taken as 0.1 eV. The transitions between bands are smeared by 0.1 eV, and their lifetimes, which would smooth peaks and dips, are left out.", "A reflectance is a flat surface's at normal incidence, and the colour is that of its mirror reflection in daylight. They and ε are means over polarisations. The film is free-standing and has that mean ε, and the sunlight is AM1.5G. The sphere is far smaller than the wavelength, and a value for a range is a mean over photon energy. The dip is the lowest clear local minimum from 390 to 750 nm, and its place is only rough.", "The lowest plasmon is taken as the first energy at which ε₁ rises through zero with an ε₂ under 2, or under 5 if that zero is sharp. The strongest peak of energy loss can lie far higher. Over 8 eV ε₁ often grazes zero, so the plasmon can be many eV wide, and another zero could have counted. Its energy hasn't been tested against measurement."], "values": {"unscreened_plasma_energy_of_free_electrons_eV": 5.19, "least_unscreened_plasma_energy_over_polarisations_eV": 4.53, "polarisation_of_plasmon_and_onset": "across c", "lowest_plasmon_eV": 12.6, "interband_onset_eV": null, "reflectance_percent": {"450 nm": 32, "550 nm": 57, "633 nm": 70, "650 nm": 71}, "permittivity_at_633_nm": {"ε1": -9.8, "ε2": 7.9}, "dip_in_reflectance": {"wavelength_nm": 470, "reflectance_percent": 31}, "interband_ε2": {"0.5 eV": 82, "0.75 eV": 33, "1 eV": 23, "1.25 eV": 19, "1.5 eV": 16, "2 eV": 7.0, "3 eV": 7.6, "5 eV": 5.9}, "plasmonic_quality_−ε1/ε2_at_633_nm": 1.2, "colour_CIELAB": {"L*": 80, "a*": 4, "b*": 28, "C*": 28}, "sunlight_absorbed_by_an_opaque_piece_percent": 35, "daylight_through_a_10_nm_film_percent": 52, "width_of_hyperbolic_range_eV": 0.0, "absorption_of_a_small_sphere_in_water_um2_per_um3": {"400 to 700 nm": 31, "700 to 1350 nm": 5.2}, "mean_interband_ε2_from_800_to_2500_nm": 29}, "structure": {"cell": {"a": 4.437, "c": 11.645}, "sites": [["Ca", "2g", 0, 0.5, 0.2532], ["Mg", "1a", 0, 0, 0], ["Pd", "1b", 0.5, 0.5, 0], ["Pd", "2g", 0, 0.5, 0.6306], ["Sn", "1c", 0.5, 0.5, 0.5], ["Sn", "1d", 0, 0, 0.5], ["Sn", "2g", 0, 0.5, 0.8554]], "relaxed_in": "r²SCAN", "starting_structure": "a calculated one from the Alexandria database"}, "ground_state": {"method": "r²SCAN", "program": "dft", "energy_above_hull_meV_per_atom": 81, "magnetic_order": "none"}, "notes_on_the_results": {"notes": ["The free electrons' plasma energy is 5.19 eV (5.5 across c and 4.5 along c). The plasmon is given for light polarised across c, where the crystal conducts best. That polarisation's ε₁ first rises through zero at 2.66 eV, but with an ε₂ of 6.3 that is too damped to count as a plasmon. The lowest zero that is sharp, or has little loss, is the plasmon at 12.60 eV. By axis, the lowest plasmons are: none under 8 eV (a zero at 2.66 eV is too damped) across c and 2.53 eV along c.", "Up to 8 eV, the mean ε₂ of the transitions between bands has a local peak of 9.4 at 3.6 eV. For light polarised across c, the ε₂ of the transitions between bands is already over 1 at 0.3 eV, the lowest energy that is looked at, so no onset is given. A clear window, in which it stays under 1 just above the plasmon, is looked for only where the plasmon lies under 5 eV.", "At 633 nm, depending on the polarisation, it reflects 69% across c and 72% along c, a contrast of 3 points.", "Between 0.5 and 5 eV, a small sphere of it in water absorbs with its most prominent peak at 2.40 eV, where its cross-section for each volume is 55 μm² per μm³ and ε is −3.1 + 3.0i for the polarisation that absorbs most. By 5 eV that cross-section has risen further, to 82. The sphere's plasmon needs ε₁ near −3.5 and a small ε₂.", "From 3.65 eV to 3.80 eV, ε₁ is negative for one polarisation and positive for another, and that is the widest of several such stretches. But to count as hyperbolic it has to be larger in size than ε₂ in both, and no such range is 0.05 eV wide. Within that stretch it comes nearest at 3.69 eV, where ε is −0.21 + 8.9i across c and 0.22 + 10i along c."]}, "run_times": {"this_property": ["r²SCAN single point with independent-particle optics (10 atoms, 256 k-points, 128-point k-mesh for the optics, 163 bands, k·p interpolation between the k-points): 3.9 min on 4 vCPUs (Intel Xeon)."]}}